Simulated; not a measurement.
{"formula": "Sc3CoGe3", "space_group": "C2/m", "property": "Bader charges", "method": {"name": "r²SCAN, with Bader's analysis of the density", "program": "our DFT code", "known_error": "In our tests on over 100 crystals, our DFT code's and VASP's mean charges of an element differed by 0.01 e in the median, and by about 0.3 e at most, in perchlorates, where our DFT code's match a calculation with all the electrons."}, "notes": ["Sites are numbered by element in the order of the structure's list, and are given only where an element's atoms differ by 0.05 e or more.", "A Bader charge is not an oxidation state: in a salt it's usually smaller, and in an alloy it also counts how the atoms share the space.", "Our own script averages the atoms' charges, and gives any maximum of the density on a bond between two like atoms of a non-metal or metalloid to those atoms.", "Electrons between the atoms, as in an electride, count as an atom's unless the density has a maximum there.", "The remaining notes are on the crystal's structure and ground state.", "r²SCAN puts the magnetic metals Cr, Fe and Co too low in energy beside many of their compounds, so one that has been made can seem unstable, most of all where that element is among its competing phases.", "r²SCAN can give a metal moments that are too large, or that the real one lacks, and can choose the wrong order."], "caution": "The crystal's structure or ground state is in some doubt; see the notes after the results.", "values": {"mean_charges_e": {"Sc": 1.51, "Co": -0.56, "Ge": -1.32}, "charges_of_unlike_sites_e": {"Sc1": 1.55, "Sc2": 1.47, "Sc3": 1.51, "Ge1": -0.87, "Ge2": -1.56, "Ge3": -1.53}, "mean_basin_volumes_Å3": {"Sc": 11.8, "Co": 15.4, "Ge": 24.1}}, "structure": {"cell": {"a": 10.014, "b": 4.027, "c": 13.005, "beta": 110.21}, "sites": [["Sc", "4i", 0.0295, 0, 0.3823], ["Sc", "4i", 0.0956, 0, 0.9194], ["Sc", "4i", 0.2416, 0, 0.227], ["Co", "4i", 0.256, 0, 0.5886], ["Ge", "4i", 0.3634, 0, 0.4499], ["Ge", "4i", 0.3702, 0, 0.9242], ["Ge", "4i", 0.4609, 0, 0.7592]], "relaxed_in": "r²SCAN", "starting_structure": "a calculated one from the Alexandria database"}, "ground_state": {"method": "r²SCAN", "program": "our DFT code", "energy_above_hull_meV_per_atom": 4, "magnetic_order": "antiferromagnetic", "kind_of_order_is_decided_in_this_method": false}, "notes_on_the_results": {"notes": ["The remaining notes are on the crystal's structure and ground state.", "The magnetic order is undecided, since the lowest states are too close to rank with confidence."]}, "run_times": {"this_property": ["Our DFT code, r²SCAN single point with Bader charges (28 atoms, 240 k-points, spin-polarised): 3.0 min on 16 vCPUs (AMD EPYC)."]}}